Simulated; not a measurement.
{"formula": "Rh2O3", "space_group": "R-3c", "property": "Bader charges", "method": {"name": "r²SCAN, with Bader's analysis of the density", "program": "our DFT code", "known_error": "In our tests on over 100 crystals, our DFT code's and VASP's mean charges of an element differed by 0.01 e in the median, and by about 0.3 e at most, in perchlorates, where our DFT code's match a calculation with all the electrons."}, "notes": ["A Bader charge is not an oxidation state: in a salt it's usually smaller, and in an alloy it also counts how the atoms share the space.", "Our own script averages the atoms' charges, and gives any maximum of the density on a bond between two like atoms of a non-metal or metalloid to those atoms.", "The remaining notes are on the crystal's structure and ground state.", "A real form can lie above another if it is made at high pressure or temperature. DFT can also misrank two forms, as r²SCAN puts rutile above anatase, and hcp Co above bcc."], "caution": "The crystal's structure or ground state is in some doubt; see the notes after the results.", "structure": {"cell": {"a": 5.139, "c": 13.878}, "sites": [["Rh", "12c", 0, 0, 0.151], ["O", "18e", 0.2998, 0, 0.25]], "relaxed_in": "r²SCAN", "starting_structure": "a calculated one from the Materials Project"}, "values": {"mean_charges_e": {"Rh": 1.38, "O": -0.92}, "mean_basin_volumes_Å3": {"Rh": 11.8, "O": 9.7}}, "ground_state": {"method": "r²SCAN", "program": "our DFT code", "energy_above_hull_meV_per_atom": 7, "magnetic_order": "none"}, "notes_on_the_results": {"notes": ["The remaining notes are on the crystal's structure and ground state.", "The crystal lies 7 meV per atom above another structure of this formula, one from the Materials Project in space group Pbca.", "In our tests on compounds of Rh, Ir, Pd, Pt or Au with oxygen or a halogen, so narrow a gap in r²SCAN was typically 45 to 65% narrower than HSE06's, which may itself be too wide."]}, "run_times": {"this_property": ["Our DFT code, r²SCAN single point with Bader charges (10 atoms, 432 k-points): 8 s on 4 vCPUs (AMD EPYC)."]}}